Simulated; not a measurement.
{"formula": "Ga3AlN4", "space_group": "Cm", "property": "point defect", "of": {"defect": "interstitial Ga"}, "method": {"name": "r²SCAN supercell at one k-point, searched from several starting structures in PBEsol, relaxed in VASP, given its energies by single points in our DFT code, corrected for its size, and set against HSE06's band edges", "program": "VASP 6.6.1 for the supercells' structures, with our DFT code for their energies, our DFT code for the band edges and the permittivity, and pydefect 0.10.1 for the correction", "known_error": "This sort of defect wasn't checked systematically, but donors' levels deeper than 0.1 eV were 0.4 eV from measured ones on average, and anion vacancies' 0.6 eV; formation energies were 0.5 eV off for Schottky and Frenkel pairs, nearly all in halides, and a like calculation of neutral oxygen vacancies was 0.8 eV off. All those tests but the oxygen vacancies' had VASP's energies for the supercells, and not our DFT code's. The cells weren't relaxed again in our DFT code, which would usually change the energies only slightly. A capture's relaxation and emission peak are more sensitive to that."}, "notes": ["Charges from +3 to +1 were calculated, in a supercell of 72 atoms whose images lie 9.5 Å apart. There, at one mean-value k-point, away from Γ, VASP relaxed 14 defect structures with PBEsol, and then, with r²SCAN, the best at each charge that the defect held. A relaxation stops, often at its first step in the second functional, once it is predicted to gain under 4 meV more in the first or 8 meV in the second, and that gain is counted. One that runs out of steps may have up to 50 meV left. The size correction (after Kumagai and Oba) uses a static permittivity of 9.0 to 10.1 by axis.", "N₂ is taken as no richer than at 1000 K and 1 bar, and all else is at 0 K.", "The remaining notes are on the crystal's structure and ground state.", "The gap in r²SCAN is typically 20 to 30% too narrow, by our tests."], "caution": "Some of these results are doubtful; see the notes after them.", "structure": {"cell": {"a": 11.647, "b": 3.164, "c": 5.477, "beta": 118.05}, "sites": [["Ga", "2a", 0, 0, 0], ["Ga", "2a", 0.2487, 0, 0.5817], ["Ga", "2a", 0.498, 0, 0.4964], ["Al", "2a", 0.7482, 0, 0.0808], ["N", "2a", 0.1908, 0, 0.1837], ["N", "2a", 0.4379, 0, 0.7712], ["N", "2a", 0.6879, 0, 0.6937], ["N", "2a", 0.9332, 0, 0.2651]], "relaxed_in": "r²SCAN", "starting_structure": "an ordered model of a disordered alloy, made by putting other elements into a structure from the Materials Project or the Crystallography Open Database and relaxing it with the learned potential PET-OMat"}, "values": {"host_band_gap_eV": 3.73, "stable_charges": null, "transition_levels": [{"charges": "+3/+1", "above_valence_band_eV": 2.51, "below_conduction_band_eV": 1.22}], "formation_energy_with_fermi_level_at_valence_band_top_eV": {"+3": 0.35, "+2": 3.01, "+1": 5.38}, "formation_energy_with_fermi_level_in_mid_gap_eV": 5.94, "growth_for_these_energies": {"favours_the_defect": "most", "chemical_potentials_from_elements_at_0_K_eV": {"Ga": 0.0}, "in_equilibrium_with": ["elemental Ga"]}, "opposite_growth": {"chemical_potentials_from_elements_at_0_K_eV": {"Ga": -0.28}, "in_equilibrium_with": ["N₂ gas at 1000 K and 1 bar", "solid AlN from the Materials Project"], "adds_to_formation_energy_eV": 0.28}, "capture_of_a_carrier": {"charge_before": 1, "captures": "hole", "zero_phonon_line_eV": 2.37, "relaxation_energy_eV": 0.71, "mean_phonon_energy_meV": 71, "huang_rhys_factor": 9.9, "classical_barrier_to_nonradiative_capture_eV": 0.98, "emission_peak_if_radiative_eV": 1.66, "emission_width_at_300_K_eV": 0.56}}, "ground_state": {"method": "r²SCAN", "program": "our DFT code", "energy_above_hull_meV_per_atom": 4, "magnetic_order": "none"}, "notes_on_the_results": {"notes": ["Aligned by the mean electrostatic potential, HSE06's valence-band top lies 0.59 eV below r²SCAN's, and its conduction-band bottom 0.26 eV above r²SCAN's, whose gap is 2.89 eV with the supercell's settings. Unless it is said below, a deep level stays put while those edges move, so its depth changes by that edge's shift.", "The formation energies and levels are from single points in our DFT code with r²SCAN, at the same k-point, on the structures that VASP relaxed: the perfect cell's and the defect's at charges of +3, +2 and +1. The elements' energies are our DFT code's too, as the chemical potentials are. The structures, the spins, the orbitals that decide which states count, the band masses and the relaxation that follows a capture are VASP's. So are r²SCAN's own gap and band edges above.", "The level (+3/+1) takes more than one electron at once (negative U), and there the charge +2 lies 0.15 eV higher.", "At a charge of +3, it has 4 N at 1.82 to 2.10 Å, and one Al atom has moved 2.1 Å away from it. At a charge of +1, it has 3 N at 2.02 Å and 3 Ga at 2.36 Å.", "These energies put the crystal 4 meV per atom above its competing phases of other formulas, which is within the functional's error, so it is taken as level with them, which narrows the chemical potentials' range or fixes them.", "At a charge of +1 the defect can capture a hole from the valence-band top, which frees 2.37 eV. The atoms then move, and give 0.71 eV to phonons, so the emission peaks at 1.66 eV. Of that relaxation, 0.19 eV is the correction for the cell's size, mostly for the ions' polarisation beyond it. The motion and its forces are only those within the cell. By the forces that set off that motion, the phonons' mean energy is 71 meV, and so the Huang–Rhys factor is 9.9. That makes the band 0.53 eV wide at half its height in the cold, and 0.56 eV at 300 K. The two states' parabolas cross 0.98 eV up, which is the classical barrier to capture without light. Any error in HSE06's gap passes into these energies. This capture is at the level (+2/+1), 2.37 eV above the valence-band top and 1.36 eV below the conduction-band bottom. That isn't among the levels above, since the state at a charge of +2 misses being stable by 0.15 eV where it comes nearest. In that state, with one unpaired electron and 39% of the atoms' spin on one Ga, it has 3 N at 1.97 Å and 3 Ga at 2.39 Å. Stiff modes rule the phonons' mean energy, so the Huang–Rhys factor is a lower bound. In our tests in GaN, this method's emission peaks were 0.15 to 0.9 eV too low.", "No run was made at a negative charge, since the search stops where PBEsol shows no level of the defect's own for more electrons, so such a state isn't ruled out. No search was made for a distortion that traps its electron on the host's atoms, and one so light is taken to stay free. At charges of +3 and +1, six of the structures began with this Ga exchanged with a nearby Al. Low-lying results were relaxed at neighbouring charges too. The promising ones were relaxed with r²SCAN too, and were to count only where they lay over 0.05 eV below the best other structure. In VASP's runs with r²SCAN, those led to a lower structure than the rest of the search did, by 0.54 eV at +3. At +3 this Ga has taken the place of one Al, and lies 0.30 Å from that site. So the defect is there really Ga on Al's site, with an interstitial Al 2.36 Å away. At +3 that Al has 5 N at 1.91 to 2.32 Å. No barrier between the forms was calculated, so a higher one may persist, with other levels. Not every stable charge has that form, and a level between two forms holds only in equilibrium, since the atoms have to change places. Once this Ga has the site of one Al, and that atom lies about 3.5 Å away or more, the two are taken as separate defects, and aren't counted here. Those may together cost less.", "Where this defect's charge is +3, an atom has left its site, or a carrier lies some way off, so the defect has no clear centre. The size correction's point charge is then put at whichever of several places, among the defect's parts, makes the correction largest. One point charge describes so extended a defect only roughly, so that energy and its levels are less sure.", "No charge more negative than +1 was calculated. The defect may rearrange again to take more carriers, so which of those are stable isn't known.", "The size correction reaches 2.5 eV, so the energy at a charge of +3 is less sure. Each charge's spin was chosen in PBEsol, at a k-point that splits degenerate levels, so a higher one may be the true one. Only its likeliest places were calculated, so a lower one may have been missed. Only the nearest neighbours are listed, so longer bonds may be left out. HSE06 often makes so wide a gap too narrow, by a few tenths of an eV or, in the widest, by over 2 eV, so levels may lie further from one edge or both than is given, and one just inside the true gap may be missed. The edges' error also passes into the formation energies of charged states, and of those with a shallow or localised carrier.", "Another form of this crystal is 1 meV per atom lower, so this one may be unstable to a distortion that this supercell can't hold.", "At some charges this defect may be lower with a carrier that traps itself beside it, since such a trap wasn't sought at every charge. So the values that this is likeliest to change aren't given, and the others are for the structures that were found."]}, "run_times": {"this_property": ["Our DFT code, r²SCAN single point, 5 runs: from 7 s (8 atoms, 120 k-points) to 54 s (73 atoms, 1 k-point, spin-polarised, charged cell) on 4 vCPUs, summing to 2.7 min.", "Our DFT code, HSE06 single point (8 atoms, 135 k-points): 28 s on 16 vCPUs (AMD EPYC).", "Our DFT code, r²SCAN single point with band energies (8 atoms, 243 k-points, bands at 4 k-points): 7 s on 4 vCPUs (AMD EPYC).", "Our DFT code, r²SCAN DFPT Γ-point phonons, permittivity and Born charges with their ground state (8 atoms, 200 k-points, further k-points of its own for the field's response): 19 s on 16 vCPUs (AMD EPYC).", "pydefect, finite-size charge corrections, 20 runs: 2 to 6 s each on 4 vCPUs, summing to 63 s.", "Its runs, timed or not, include those on the perfect crystal, and any on an element, but not those behind its hull of competing phases."]}}